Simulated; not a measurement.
{"formula": "Nb4SbS8", "space_group": "P6_3/mmc", "property": "optical response and colour of a metal", "method": {"name": "r²SCAN", "program": "dft", "known_error": "In our tests on 21 metals, its reflectance near 633 nm missed the measured one by 4 percentage points in the median, but by 19 to 28 in copper, TiN and AuAl₂, and in an earlier test by 38 in VN."}, "notes": ["The spectrum is that of independent particles, without local fields or spin–orbit coupling. The free electrons' damping isn't calculated, but taken as 0.1 eV. The transitions between bands are smeared by 0.1 eV, and their lifetimes, which would smooth peaks and dips, are left out.", "A reflectance is a flat surface's at normal incidence, and the colour is that of its mirror reflection in daylight. They and ε are means over polarisations. The film is free-standing and has that mean ε, and the sunlight is AM1.5G. The sphere is far smaller than the wavelength, and a value for a range is a mean over photon energy.", "The lowest plasmon is taken as the first energy at which ε₁ rises through zero with an ε₂ under 2, or under 5 if that zero is sharp. The strongest peak of energy loss can lie far higher. Over 8 eV ε₁ often grazes zero, so the plasmon can be many eV wide, and another zero could have counted. Its energy hasn't been tested against measurement."], "structure": {"cell": {"a": 6.733, "c": 13.753}, "sites": [["Nb", "2b", 0, 0, 0.25], ["Nb", "6h", 0.494, 0.988, 0.25], ["Sb", "2a", 0, 0, 0], ["S", "4f", "1/3", "2/3", 0.1346], ["S", "12k", 0.1685, 0.337, 0.638]], "relaxed_in": "r²SCAN", "starting_structure": "a guess, made by putting other elements into another crystal's structure, and relaxing or resizing it with learned potentials"}, "values": {"unscreened_plasma_energy_of_free_electrons_eV": 1.98, "least_unscreened_plasma_energy_over_polarisations_eV": 0.6, "polarisation_of_plasmon_and_onset": "across c", "lowest_plasmon_eV": 20.68, "interband_onset_eV": null, "reflectance_percent": {"450 nm": 38, "550 nm": 38, "633 nm": 36, "650 nm": 36}, "permittivity_at_633_nm": {"ε1": 13, "ε2": 7.7}, "interband_ε2": {"0.5 eV": 2.2, "0.75 eV": 4.5, "1 eV": 5.6, "1.25 eV": 4.3, "1.5 eV": 5.1, "2 eV": 7.9, "3 eV": 11, "5 eV": 11}, "colour_CIELAB": {"L*": 68, "a*": -1, "b*": -1, "C*": 2}, "sunlight_absorbed_by_an_opaque_piece_percent": 64, "daylight_through_a_10_nm_film_percent": 37, "width_of_hyperbolic_range_eV": 0.19, "absorption_of_a_small_sphere_in_water_um2_per_um3": {"400 to 700 nm": 8.4, "700 to 1350 nm": 3.0}, "mean_interband_ε2_from_800_to_2500_nm": 4.5}, "ground_state": {"method": "r²SCAN", "program": "dft", "energy_above_hull_meV_per_atom": 0, "magnetic_order": "none"}, "notes_on_the_results": {"notes": ["The free electrons' plasma energy is 1.98 eV (2.4 across c and 0.6 along c). The plasmon is given for light polarised across c, where the crystal conducts best. That polarisation's ε₁ first rises through zero at 0.58 eV, but with an ε₂ of 4.9 that is too damped to count as a plasmon. With such a loss a zero counts only if its width is under a fifth of its energy, and this one's width is 0.15 eV, which depends on the assumed damping. The lowest zero that is sharp, or has little loss, is the plasmon at 20.68 eV.", "Up to 8 eV, the mean ε₂ of the transitions between bands has local peaks of 5.9 at 0.9 eV, 13 at 2.6 eV, 12 at 3.2 eV and 12 at 5.1 eV. For light polarised across c, the ε₂ of the transitions between bands is already over 1 at 0.3 eV, the lowest energy that is looked at, so no onset is given. A clear window, in which it stays under 1 just above the plasmon, is looked for only where the plasmon lies under 5 eV.", "At 633 nm, depending on the polarisation, it reflects 37% across c and 35% along c, a contrast of 2 points.", "Between 0.5 and 5 eV, a small sphere of it in water absorbs with its most prominent peak at 4.24 eV, where its cross-section for each volume is 30 μm² per μm³ and ε is 2.4 + 8.4i for the polarisation that absorbs most. The sphere's plasmon needs ε₁ near −3.5 and a small ε₂.", "From 0.3 eV, the lowest energy that is looked at, to 0.49 eV the crystal is hyperbolic: ε₁ is negative for one polarisation and positive for another, and in both larger in size than ε₂. The loss matters least at 0.32 eV, where ε is −36 + 19i across c and 14 + 3.2i along c. Its upper end is set by the negative ε₁, and just beyond it ε is −6.4 + 6.4i across c."]}, "run_times": {"this_property": ["r²SCAN single point with independent-particle optics (26 atoms, 196 k-points, 309 bands, k·p interpolation between the k-points): 84 s on 16 vCPUs (AMD EPYC)."]}}